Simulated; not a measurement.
{"formula": "Ca3AlAs3", "space_group": "Pnma", "property": "spin–orbit splittings at the band edges", "method": {"name": "r²SCAN with spin–orbit coupling", "program": "dft", "known_error": "In our tests on 11 semiconductors with no atom heavier than tellurium, r²SCAN's split-off energies were typically 5% under the measured ones (in Carrier and Wei, arXiv:cond-mat/0403409), while its gaps are usually too narrow, and its spin splittings have had only one test against measurement (Sakano et al., arXiv:1205.3005)."}, "notes": ["The bands, and so the gap, were made self-consistent with spin–orbit coupling, with no atom moved.", "The crystal has an inversion, which with time reversal keeps every level twofold, so no band's spins are split."], "caution": "Some of these results are doubtful; see the notes after them.", "values": {"r²SCAN_gap_without_the_coupling_eV": 1.08, "r²SCAN_gap_with_the_coupling_eV": 1.01, "valence_top_at": "Γ", "conduction_bottom_at": "Γ", "valence_spin_splitting_meV": 0, "valence_spin_splitting_coefficient_α_eV_Å": 0, "conduction_spin_splitting_meV": 0, "conduction_spin_splitting_coefficient_α_eV_Å": 0}, "structure": {"cell": {"a": 12.234, "b": 4.194, "c": 13.418}, "sites": [["Ca", "4c", 0.0678, 0.25, 0.1061], ["Ca", "4c", 0.2725, 0.25, 0.2876], ["Ca", "4c", 0.3526, 0.25, 1.0001], ["Al", "4c", 0.0597, 0.25, 0.7026], ["As", "4c", 0.0416, 0.25, 0.351], ["As", "4c", 0.1022, 0.25, 0.8847], ["As", "4c", 0.2452, 0.25, 0.6251]], "relaxed_in": "r²SCAN", "starting_structure": "a calculated one from the Materials Project"}, "ground_state": {"method": "r²SCAN", "program": "dft", "energy_above_hull_meV_per_atom": 0, "magnetic_order": "none"}, "notes_on_the_results": {"notes": ["Without the coupling, the valence edge at Γ has three levels within 267 meV. With it, the second pair of levels there lies 118 meV lower than the first, and the third 394 meV lower. The closest fit to one threefold level has a split-off energy of 243 meV. That doesn't count as a value, since without the coupling another level lies only 76 meV beyond them, and may be among those pairs.", "Without the coupling, the conduction edge isn't a threefold level that lies clear of the other bands, so it gets no split-off energy.", "The remaining notes are on the crystal's structure and ground state.", "Learned potentials relaxed some other structures of this formula and put them higher, and DFT didn't calculate them, so one may still be lower.", "At its size, the gap in r²SCAN is typically 20 to 40% too narrow, by our tests, and can be under half the real one."]}, "run_times": {"this_property": ["r²SCAN+SOC single point with band energies (28 atoms, 12 k-points, with a search for the band edges over many further k-points): 56 s on 16 vCPUs (AMD EPYC)."]}}